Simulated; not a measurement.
{"formula": "Ca2GeSe3", "space_group": "Immm", "property": "refractive index and optical absorption", "method": {"name": "r²SCAN+rVV10 by independent particles, moved to HSE06's gap, without excitons, local fields, phonons or spin–orbit coupling", "program": "dft", "known_error": "In our tests on 54 crystals with direct gaps over 1.2 eV, it missed the refractive index measured below the gap by 3% on average, while Abbe numbers were about a quarter too high, and absorption near the edge was often only half the measured."}, "notes": ["The onsets share the error of HSE06's gap. In our tests on 150 semiconductors to which it gave 1 to 4 eV, HSE06 missed the measured gap by 0.3 eV on average, and was up to about 1 eV too narrow in ionic ones.", "Coordinates of k are in the reciprocal axes of the conventional cell.", "The remaining notes are on the crystal's structure and ground state.", "The gap in r²SCAN+rVV10 is typically 20 to 30% too narrow, by our tests."], "values": {"refractive_index_at_long_wavelengths": 2.97, "electronic_permittivity": 8.89, "refractive_index_at_589_nm": 3.99, "refractive_index_at_589_nm_by_polarisation": {"along a": 3.11, "along b": 5.82, "along c": 3.05}, "birefringence_at_long_wavelengths": 0.591, "birefringence_at_589_nm": 2.762, "abbe_number": null, "onset_of_direct_absorption_at_1_per_μm_eV": 1.99, "onset_above_band_gap_eV": 0.08, "onset_of_direct_absorption_at_10_per_μm_eV": 2.04, "direct_absorption_at_589_nm_per_μm": 16, "efficiency_of_an_ideal_solar_cell_0.5_μm_thick_by_direct_absorption_percent": 21.9}, "structure": {"cell": {"a": 4.121, "b": 5.812, "c": 12.395}, "sites": [["Ca", "4i", 0, 0, 0.3336], ["Ge", "2a", 0, 0, 0], ["Se", "2d", 0.5, 0, 0.5], ["Se", "4j", 0.5, 0, 0.1613]], "relaxed_in": "r²SCAN+rVV10", "starting_structure": "a calculated one from the Alexandria database"}, "ground_state": {"method": "r²SCAN+rVV10", "program": "dft", "energy_above_hull_meV_per_atom": 68, "magnetic_order": "none"}, "notes_on_the_results": {"notes": ["Every transition is moved up by 0.35 eV, which makes the least direct gap 1.99 eV, as in HSE06. The band gap in HSE06 is 1.91 eV, and without phonons nothing is absorbed between the two.", "The transition across r²SCAN+rVV10's least direct gap, at the zone-boundary point k = (0.5, 0.5, 0), is allowed: its Kane energy 2|p|²/m is 7.85 eV, as a mean over polarisations (0.29 along a, 23 along b and 0.00 along c).", "Some polarisation reaches 1 per μm at 1.99 eV, and at 2.23 eV all of them do, a spread of 0.23 eV. By axis, it is first reached at 2.23 eV along a, 1.99 eV along b and 2.18 eV along c.", "Up to 9 eV, the mean ε₂, smoothed, has peaks of 12 at 2.3 eV and 15 at 4.7 eV.", "Light of 589 nm lies above the direct gap, so the index there is the real part of a complex one, which we haven't tested and which can change fast with the wavelength. The mean index doesn't rise from 656 nm to 486, where it is 3.66 and 2.85, so it has no Abbe number.", "The mean indices, the absorption, its onsets and the efficiency are from n and k averaged over the three principal polarisations, whose permittivities are the eigenvalues of the complex tensor. The electronic permittivity is the mean of those eigenvalues in the static limit, and so needn't be the mean index squared. At 589 nm the three polarisations have indices of 3.05, 3.11 and 5.82, and coefficients 4πk/λ of 0.38, 0.39 and 48 per μm. Where the polarisations differ much, a real film or powder can be far from their mean, depending on its grains' size and orientation.", "Sunlight (AM1.5G) offers 16.7 mA/cm² above the band gap of 1.91 eV, of which a film 500 nm thick on a mirror, with no reflection at its front, absorbs 14.7 by direct transitions. With only the radiative loss of a perfect absorber with that gap, a film's efficiency would be 21.9%."]}, "run_times": {"this_property": ["HSE06 single point with band energies (6 atoms, 72 k-points, bands at 7 k-points): 11 s on 16 vCPUs (AMD EPYC).", "r²SCAN+rVV10 single point with independent-particle optics, 2 runs (6 atoms, 135 k-points): 17 s (1 k-point for the optics, 22 empty bands) and 2.1 min (38 empty bands) on 4 vCPUs (AMD EPYC).", "Together these used 12 vCPU-minutes."]}}